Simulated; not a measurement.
{"formula": "CaFe3Si2", "space_group": "P6/mmm", "property": "plasma frequency and Fermi velocity", "method": {"name": "r²SCAN", "program": "The DFT code and BoltzTraP2 26.3.1", "known_error": "In our tests on 28 metals, its plasma frequencies missed the measured ones by 13% in the median and were mostly too high, most of all in the magnets Fe and FeSn, at 1.7 and 2.6 times the measured."}, "notes": ["BoltzTraP2 interpolated the bands from 259 irreducible k-points. The sums over the Fermi surface are at 300 K, without spin–orbit coupling. The plasma frequency is Drude's, unscreened. All electrons are taken to have one mean free path λ, which isn't calculated. Correlations that make electrons heavier are left out.", "These are the figures of the magnetic order that is given, and can change much with that order.", "The remaining notes are on the crystal's structure and ground state.", "r²SCAN puts the magnetic metals Cr, Fe and Co too low in energy beside many of their compounds, so one that has been made can seem unstable, most of all where that element is among its competing phases.", "r²SCAN can give a metal moments that are too large, or that the real one lacks, and can choose the wrong order."], "values": {"plasma_frequency_eV": 2.2, "rms_fermi_velocity_1e5_m_per_s": 1.97, "resistivity_times_mean_free_path_1e-16_ohm_m2": 21.7, "lowest_plasma_frequency_eV": 1.94, "highest_plasma_frequency_eV": 2.31, "resistivity_times_mean_free_path_along_best_axis_1e-16_ohm_m2": 18.7, "resistivity_times_mean_free_path_along_worst_axis_1e-16_ohm_m2": 31.7}, "structure": {"cell": {"a": 5.15, "c": 3.812}, "sites": [["Ca", "1a", 0, 0, 0], ["Fe", "3g", 0.5, 0, 0.5], ["Si", "2c", "1/3", "2/3", 0]], "relaxed_in": "r²SCAN", "starting_structure": "a calculated one from the Alexandria database"}, "ground_state": {"method": "r²SCAN", "program": "dft", "energy_above_hull_meV_per_atom": 96, "magnetic_order": "antiferromagnetic"}, "notes_on_the_results": {"notes": ["The plasma frequency is 2.31 eV in the ab plane and 1.94 along c, with a root mean square of 2.20. On their own k-mesh, these sums have 0.70 states per eV and atom at the Fermi level.", "The resistivity times λ is 18.7 × 10⁻¹⁶ Ω m² in the ab plane and 31.7 along c, with a harmonic mean of 21.7.", "The remaining notes are on the crystal's structure and ground state.", "Another structure of this formula, one from Alexandria in space group P6_3/mmc, lies 80 meV per atom below the crystal."]}, "run_times": {"this_property": ["r²SCAN single point with band energies, 5 runs (12 atoms, 700 k-points, spin-polarised): from 9 s (bands at 48 k-points) to 48 s (bands at 320 k-points) on 16 vCPUs, summing to 2.1 min.", "BoltzTraP2, band interpolation and Boltzmann transport, 3 runs (12 atoms, 16 bands): from 3 s (48 irreducible k-points) to 4 s (259 irreducible k-points) on 4 vCPUs (Intel Xeon), summing to 11 s.", "Together these used 35 vCPU-minutes."]}}